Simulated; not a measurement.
{"material": "amorphous Si₀.₇Hf₀.₃O₂ on GaAs", "family": "amorphous insulators on silicon, germanium and other cubic channels", "design": {"channel": "GaAs", "host": "Si", "guest": "Hf", "share": 0.3, "nitrogen": 0}, "what": "one periodic stack of amorphous Si₀.₇Hf₀.₃O₂ and GaAs(001), with two interfaces", "formula": "Ga48Hf14As40O106Si33", "method": "A stack is periodic, with two abrupt interfaces on GaAs(001), and has no native oxide, interlayer, hydrogen or fixed charge. Both of the channel's faces end in Ga. The insulator has just enough extra anions to take the electrons of the faces' cut bonds. The insulator was melted and quenched between the faces by the learned potential PET-MAD, with every mass set to 25 u, under restraints that keep the channel whole, its back bonds free of anions, the anions apart and the film unpolarised. Then r²SCAN relaxed it for up to about eight steps at one k-point, with the channel's inner planes held, and lined up the two sides by the potentials at their atoms. The insulator's edges are medians over 6 cells of the glass alone, which PET-MAD quenched and r²SCAN relaxed. They are from PBE0 with 1/ε∞ of exact exchange, in one snapshot of PET-MAD's zero-point and 300 K vibrations. The channel's edges are HSE06's at r²SCAN's lattice, with the valence edge raised as spin–orbit coupling raises r²SCAN's. The code is our DFT code, but for the channel's lattice and spin–orbit shift and the glass's ε∞, which are VASP's.", "check_against_measurements": {"summary": "This method failed its check, against internal photoemission from one group on 12 channels and photoemission from seven groups on silicon. Between channels, a change in the insulator's conduction edge over the channel's valence edge was 0.68 eV off (root mean square), where 0.5 was allowed and predicting no change gives 0.70. A change of insulator was 0.69 eV off for electrons, against 0.64, and 0.87 for holes, against 0.92. Without silica, both were about twice as far off as predicting no change. Against internal photoemission, the conduction edges of insulators other than silica lay 0.5 eV too low on silicon, on average, and 0.5 eV too high on germanium. Barriers for holes were 0.7 eV too high on average, and Al₂O₃'s and HfO₂'s on silicon 0.9 to 2.3 eV too high. Nine of the alloy channels weren't compared, SiGe among them. The channel's gap, which the barrier for electrons subtracts, is unchecked, as are the density, the permittivity and the bonds.", "properties": {}}, "caveats": ["The potential feels no long-range field, and it sets where the ions near the interface end up, and so the interface's dipole. Melting eight pairs again in r²SCAN moved their mean barriers by up to 0.7 eV, and the standard errors leave that out.", "A stack has a gap if r²SCAN gives it over 0.3 eV at its one k-point. The others are averaged in, and the mean is unsound if they are the majority.", "By our own rule, a cell is partly crystallised if its cations' strongest Bragg peak is over half a perfect crystal's. Glassy ones have 0.15 to 0.4 of it, and some lie between.", "The hybrid's gaps of these glasses can miss those of real films by about 2 eV either way. Silica's is 9.9 eV against a measured 8.9 (Afanas'ev and Stesmans, 2000)."], "this_stack": {"electron_barrier_ev": 3.227, "hole_barrier_ev": 3.988, "r2scan_gap_at_one_k_point_ev": 1.736}, "mean_of_all_stacks": {"electron_barrier_ev": 3.045, "hole_barrier_ev": 4.17, "percent_with_a_gap": 100.0}, "partly_crystallised": false, "strongest_bragg_peak_of_the_cations": 0.212, "mean_atom_of_the_channel_faces": {"bonds_to_insulator_anions": 1.938, "bonds_to_insulator_cations": 0.0, "bonds_along_the_face": 0.0, "share_with_under_four_bonds": 0.188}, "largest_force_left_ev_angstrom": 0.094, "quench_ps": 13.8, "structure_from_learned_potential": {"lattice_angstrom": [[11.336, 0.0, 0.0], [0.0, 11.336, 0.0], [0.0, 0.0, 34.613]], "sites_fractional": [["Ga", 0.9786, 0.0102, 0.4213], ["Ga", 0.2223, 0.2402, 0.4145], ["Ga", 0.9883, 0.4899, 0.402], ["Ga", 0.2875, 0.7998, 0.3926], ["Ga", 0.5007, 0.0125, 0.3935], ["Ga", 0.7341, 0.2247, 0.4087], ["Ga", 0.5063, 0.5105, 0.4143], ["Ga", 0.7593, 0.7932, 0.417], ["As", 0.1284, 0.3738, 0.3668], ["As", 0.3641, 0.1448, 0.3654], ["As", 0.1145, 0.8914, 0.3707], ["As", 0.3851, 0.6284, 0.369], ["As", 0.6337, 0.3839, 0.372], ["As", 0.8772, 0.1228, 0.3688], ["As", 0.6334, 0.8752, 0.3647], ["As", 0.8652, 0.6364, 0.3729], ["Ga", 0.9989, 0.2495, 0.3274], ["Ga", 0.2494, 0.0042, 0.3274], ["Ga", 0.0013, 0.7516, 0.3299], ["Ga", 0.2533, 0.5029, 0.3273], ["Ga", 0.5053, 0.2603, 0.3284], ["Ga", 0.7558, 0.0038, 0.3262], ["Ga", 0.5055, 0.7521, 0.3258], ["Ga", 0.7553, 0.5033, 0.3288], ["As", 0.125, 0.125, 0.2866], ["As", 0.375, 0.375, 0.2866], ["As", 0.125, 0.625, 0.2866], ["As", 0.375, 0.875, 0.2866], ["As", 0.625, 0.125, 0.2866], ["As", 0.875, 0.375, 0.2866], ["As", 0.625, 0.625, 0.2866], ["As", 0.875, 0.875, 0.2866], ["Ga", 0.0, 0.0, 0.2456], ["Ga", 0.25, 0.25, 0.2456], ["Ga", 0.0, 0.5, 0.2456], ["Ga", 0.25, 0.75, 0.2456], ["Ga", 0.5, 0.0, 0.2456], ["Ga", 0.75, 0.25, 0.2456], ["Ga", 0.5, 0.5, 0.2456], ["Ga", 0.75, 0.75, 0.2456], ["As", 0.125, 0.375, 0.2047], ["As", 0.375, 0.125, 0.2047], ["As", 0.125, 0.875, 0.2047], ["As", 0.375, 0.625, 0.2047], ["As", 0.625, 0.375, 0.2047], ["As", 0.875, 0.125, 0.2047], ["As", 0.625, 0.875, 0.2047], ["As", 0.875, 0.625, 0.2047], ["Ga", 0.0, 0.25, 0.1638], ["Ga", 0.25, 0.0, 0.1638], ["Ga", 0.0, 0.75, 0.1638], ["Ga", 0.25, 0.5, 0.1638], ["Ga", 0.5, 0.25, 0.1638], ["Ga", 0.75, 0.0, 0.1638], ["Ga", 0.5, 0.75, 0.1638], ["Ga", 0.75, 0.5, 0.1638], ["As", 0.125, 0.125, 0.1228], ["As", 0.375, 0.375, 0.1228], ["As", 0.125, 0.625, 0.1228], ["As", 0.375, 0.875, 0.1228], ["As", 0.625, 0.125, 0.1228], ["As", 0.875, 0.375, 0.1228], ["As", 0.625, 0.625, 0.1228], ["As", 0.875, 0.875, 0.1228], ["Ga", 0.0002, 0.0043, 0.0814], ["Ga", 0.239, 0.2577, 0.0838], ["Ga", 0.0045, 0.4989, 0.0802], ["Ga", 0.2585, 0.7385, 0.0832], ["Ga", 0.5105, 0.9959, 0.0827], ["Ga", 0.7462, 0.2508, 0.0792], ["Ga", 0.5037, 0.5035, 0.08], ["Ga", 0.7499, 0.749, 0.0803], ["As", 0.1181, 0.3678, 0.0378], ["As", 0.3794, 0.1342, 0.0525], ["As", 0.1408, 0.8735, 0.045], ["As", 0.3799, 0.6278, 0.0374], ["As", 0.6242, 0.3806, 0.0366], ["As", 0.8826, 0.1321, 0.0375], ["As", 0.634, 0.878, 0.0359], ["As", 0.8781, 0.6243, 0.0382], ["Ga", 0.9736, 0.2681, 0.9871], ["Ga", 0.2717, 0.0061, 0.0117], ["Ga", 0.991, 0.7818, 0.0081], ["Ga", 0.2674, 0.473, 0.0004], ["Ga", 0.4704, 0.2607, 0.0048], ["Ga", 0.7917, 0.9842, 0.9967], ["Ga", 0.4785, 0.7835, 0.9955], ["Ga", 0.7716, 0.4826, 0.994], ["O", 0.387, 0.9036, 0.4205], ["Si", 0.6139, 0.7794, 0.565], ["Si", 0.8505, 0.7551, 0.6137], ["O", 0.2234, 0.2187, 0.8783], ["Hf", 0.2568, 0.7698, 0.7389], ["O", 0.1063, 0.4981, 0.5109], ["O", 0.0382, 0.3715, 0.8601], ["Si", 0.1567, 0.6823, 0.8239], ["O", 0.116, 0.1199, 0.428], ["O", 0.7221, 0.5629, 0.7092], ["O", 0.7011, 0.9455, 0.8737], ["Hf", 0.3657, 0.0934, 0.8639], ["O", 0.5607, 0.2446, 0.6343], ["Si", 0.3229, 0.4974, 0.8513], ["O", 0.8057, 0.2361, 0.4549], ["Si", 0.3204, 0.282, 0.5622], ["Si", 0.0816, 0.3943, 0.48], ["O", 0.4162, 0.382, 0.4243], ["O", 0.119, 0.2184, 0.8077], ["Hf", 0.3857, 0.8978, 0.6195], ["O", 0.1458, 0.7957, 0.8525], ["O", 0.2417, 0.1764, 0.5399], ["Si", 0.5557, 0.6989, 0.4814], ["O", 0.3422, 0.33, 0.9772], ["O", 0.9119, 0.2621, 0.6139], ["Si", 0.5317, 0.1852, 0.807], ["Hf", 0.3474, 0.5252, 0.5844], ["O", 0.5348, 0.1373, 0.9776], ["O", 0.9891, 0.0292, 0.4773], ["Hf", 0.8573, 0.8681, 0.7088], ["O", 0.4121, 0.792, 0.7664], ["Si", 0.4414, 0.1718, 0.6312], ["O", 0.5679, 0.3182, 0.7979], ["O", 0.366, 0.8137, 0.6685], ["O", 0.4582, 0.4795, 0.8411], ["O", 0.0398, 0.2633, 0.4978], ["Si", 0.9953, 0.5093, 0.8644], ["Si", 0.5849, 0.1022, 0.4719], ["O", 0.1365, 0.3728, 0.941], ["O", 0.0998, 0.2534, 0.6696], ["Si", 0.6908, 0.9922, 0.778], ["O", 0.0842, 0.7385, 0.5181], ["Si", 0.994, 0.5311, 0.6011], ["O", 0.2335, 0.1984, 0.7292], ["O", 0.2078, 0.5761, 0.964], ["Si", 0.5446, 0.774, 0.7809], ["Hf", 0.5577, 0.489, 0.794], ["O", 0.6448, 0.6475, 0.8894], ["O", 0.346, 0.925, 0.8779], ["O", 0.2511, 0.392, 0.8294], ["Hf", 0.2229, 0.2224, 0.941], ["Si", 0.1761, 0.0858, 0.5734], ["O", 0.8555, 0.5283, 0.8624], ["O", 0.7065, 0.0551, 0.4924], ["O", 0.5427, 0.2286, 0.4857], ["O", 0.0951, 0.0208, 0.5413], ["O", 0.4914, 0.7954, 0.589], ["O", 0.517, 0.5037, 0.7396], ["O", 0.3743, 0.1186, 0.9244], ["Hf", 0.3934, 0.3173, 0.475], ["O", 0.0989, 0.5983, 0.5786], ["O", 0.9363, 0.8274, 0.5842], ["O", 0.3783, 0.3687, 0.5304], ["Si", 0.1439, 0.6181, 0.5341], ["O", 0.5293, 0.5687, 0.4633], ["O", 0.567, 0.6727, 0.814], ["O", 0.8696, 0.377, 0.9731], ["O", 0.5142, 0.7093, 0.9514], ["Si", 0.7518, 0.9545, 0.5239], ["Si", 0.4635, 0.0416, 0.9529], ["O", 0.722, 0.7349, 0.5922], ["O", 0.7361, 0.961, 0.7351], ["O", 0.0165, 0.1736, 0.9433], ["O", 0.8037, 0.0012, 0.8073], ["O", 0.7194, 0.8066, 0.937], ["Si", 0.0476, 0.2847, 0.6274], ["O", 0.858, 0.0333, 0.542], ["Hf", 0.8767, 0.1766, 0.5019], ["O", 0.2863, 0.6178, 0.5393], ["O", 0.8625, 0.724, 0.7415], ["O", 0.6149, 0.112, 0.7779], ["O", 0.7369, 0.5607, 0.7867], ["O", 0.3349, 0.2125, 0.6597], ["O", 0.8345, 0.7918, 0.8397], ["Si", 0.3875, 0.9057, 0.469], ["O", 0.387, 0.1503, 0.8008], ["O", 0.4889, 0.0001, 0.4796], ["O", 0.2827, 0.6228, 0.8335], ["O", 0.2054, 0.3653, 0.4579], ["O", 0.8108, 0.2741, 0.5431], ["O", 0.9218, 0.9884, 0.8749], ["O", 0.3239, 0.6208, 0.6301], ["Si", 0.8204, 0.9325, 0.8479], ["O", 0.6331, 0.7329, 0.746], ["O", 0.9812, 0.4441, 0.4509], ["O", 0.135, 0.9602, 0.906], ["O", 0.195, 0.1041, 0.9799], ["Hf", 0.9813, 0.8761, 0.5322], ["O", 0.0556, 0.5592, 0.9042], ["O", 0.6421, 0.9142, 0.55], ["O", 0.199, 0.963, 0.7477], ["O", 0.888, 0.8779, 0.4248], ["Si", 0.8344, 0.3415, 0.5831], ["O", 0.2557, 0.3775, 0.5893], ["O", 0.9141, 0.6285, 0.6234], ["O", 0.2829, 0.4917, 0.8965], ["O", 0.1533, 0.7206, 0.7796], ["O", 0.4709, 0.034, 0.6367], ["Si", 0.6887, 0.9361, 0.9196], ["O", 0.4019, 0.1943, 0.5866], ["O", 0.9846, 0.9847, 0.7128], ["Si", 0.6444, 0.6801, 0.9347], ["Si", 0.2054, 0.9155, 0.8673], ["Hf", 0.7426, 0.6484, 0.8436], ["Hf", 0.9819, 0.0096, 0.9277], ["O", 0.5141, 0.6372, 0.6762], ["Si", 0.2155, 0.1803, 0.6836], ["Si", 0.3756, 0.6688, 0.6707], ["O", 0.6525, 0.7644, 0.4548], ["O", 0.4309, 0.7759, 0.4813], ["Si", 0.5839, 0.5342, 0.699], ["O", 0.1354, 0.8166, 0.6978], ["O", 0.7176, 0.385, 0.6048], ["Si", 0.7468, 0.6438, 0.7467], ["O", 0.6016, 0.8954, 0.7966], ["O", 0.3946, 0.9372, 0.9796], ["O", 0.5299, 0.145, 0.8522], ["O", 0.3011, 0.6309, 0.7081], ["O", 0.5937, 0.6942, 0.5273], ["O", 0.71, 0.5816, 0.9593], ["O", 0.0511, 0.5892, 0.8301], ["Si", 0.5921, 0.3817, 0.6258], ["O", 0.553, 0.9672, 0.9273], ["O", 0.0568, 0.4291, 0.6272], ["O", 0.3101, 0.1722, 0.4599], ["O", 0.9381, 0.9002, 0.976], ["O", 0.9093, 0.4594, 0.5716], ["O", 0.2148, 0.0167, 0.8325], ["O", 0.8319, 0.824, 0.6546], ["O", 0.7809, 0.0231, 0.9432], ["O", 0.5943, 0.4273, 0.6696], ["Si", 0.1518, 0.2997, 0.844], ["Hf", 0.2265, 0.1142, 0.7791], ["Si", 0.17, 0.5044, 0.9259], ["O", 0.2553, 0.9864, 0.5937], ["Si", 0.1218, 0.9541, 0.7065], ["O", 0.6091, 0.1061, 0.4247], ["O", 0.8248, 0.8418, 0.5086], ["O", 0.5004, 0.4551, 0.5992], ["Hf", 0.161, 0.0936, 0.4857], ["O", 0.1871, 0.0402, 0.6757], ["O", 0.2591, 0.9454, 0.4835], ["O", 0.1176, 0.184, 0.6008]]}, "structure_after_r2scan": {"lattice_angstrom": [[11.336, 0.0, 0.0], [0.0, 11.336, 0.0], [0.0, 0.0, 34.613]], "sites_fractional": [["Ga", 0.974, 0.0006, 0.4209], ["Ga", 0.2163, 0.2315, 0.4161], ["Ga", 0.9851, 0.4826, 0.4023], ["Ga", 0.2804, 0.7897, 0.392], ["Ga", 0.4949, 0.004, 0.3937], ["Ga", 0.7257, 0.2164, 0.4096], ["Ga", 0.4975, 0.4953, 0.4148], ["Ga", 0.7537, 0.7837, 0.4175], ["As", 0.1263, 0.3679, 0.3674], ["As", 0.3598, 0.1397, 0.3669], ["As", 0.1114, 0.8865, 0.3699], ["As", 0.3819, 0.6205, 0.369], ["As", 0.629, 0.3773, 0.3726], ["As", 0.8717, 0.119, 0.3696], ["As", 0.6302, 0.8703, 0.3651], ["As", 0.8625, 0.6304, 0.3735], ["Ga", 0.9946, 0.2459, 0.3278], ["Ga", 0.2475, 0.0015, 0.3274], ["Ga", 0.9978, 0.7473, 0.3297], ["Ga", 0.2493, 0.4988, 0.3274], ["Ga", 0.5008, 0.2553, 0.3288], ["Ga", 0.7522, 0.0004, 0.3264], ["Ga", 0.5018, 0.7484, 0.3262], ["Ga", 0.7518, 0.4991, 0.3292], ["As", 0.125, 0.125, 0.2866], ["As", 0.375, 0.375, 0.2866], ["As", 0.125, 0.625, 0.2866], ["As", 0.375, 0.875, 0.2866], ["As", 0.625, 0.125, 0.2866], ["As", 0.875, 0.375, 0.2866], ["As", 0.625, 0.625, 0.2866], ["As", 0.875, 0.875, 0.2866], ["Ga", 0.0, 0.0, 0.2456], ["Ga", 0.25, 0.25, 0.2456], ["Ga", 0.0, 0.5, 0.2456], ["Ga", 0.25, 0.75, 0.2456], ["Ga", 0.5, 0.0, 0.2456], ["Ga", 0.75, 0.25, 0.2456], ["Ga", 0.5, 0.5, 0.2456], ["Ga", 0.75, 0.75, 0.2456], ["As", 0.125, 0.375, 0.2047], ["As", 0.375, 0.125, 0.2047], ["As", 0.125, 0.875, 0.2047], ["As", 0.375, 0.625, 0.2047], ["As", 0.625, 0.375, 0.2047], ["As", 0.875, 0.125, 0.2047], ["As", 0.625, 0.875, 0.2047], ["As", 0.875, 0.625, 0.2047], ["Ga", 0.0, 0.25, 0.1638], ["Ga", 0.25, 0.0, 0.1638], ["Ga", 0.0, 0.75, 0.1638], ["Ga", 0.25, 0.5, 0.1638], ["Ga", 0.5, 0.25, 0.1638], ["Ga", 0.75, 0.0, 0.1638], ["Ga", 0.5, 0.75, 0.1638], ["Ga", 0.75, 0.5, 0.1638], ["As", 0.125, 0.125, 0.1228], ["As", 0.375, 0.375, 0.1228], ["As", 0.125, 0.625, 0.1228], ["As", 0.375, 0.875, 0.1228], ["As", 0.625, 0.125, 0.1228], ["As", 0.875, 0.375, 0.1228], ["As", 0.625, 0.625, 0.1228], ["As", 0.875, 0.875, 0.1228], ["Ga", 0.9975, 0.0057, 0.0814], ["Ga", 0.2377, 0.2588, 0.0842], ["Ga", 0.0027, 0.4997, 0.0805], ["Ga", 0.2567, 0.7393, 0.0833], ["Ga", 0.5099, 0.9961, 0.0828], ["Ga", 0.7464, 0.2497, 0.0792], ["Ga", 0.5032, 0.5025, 0.0804], ["Ga", 0.7483, 0.7497, 0.0802], ["As", 0.1142, 0.3663, 0.0383], ["As", 0.3767, 0.1333, 0.0532], ["As", 0.1351, 0.8721, 0.0452], ["As", 0.3772, 0.6259, 0.038], ["As", 0.6209, 0.3773, 0.0372], ["As", 0.882, 0.1333, 0.0368], ["As", 0.6293, 0.8769, 0.0357], ["As", 0.874, 0.6227, 0.0384], ["Ga", 0.9726, 0.2722, 0.9856], ["Ga", 0.2647, 0.0063, 0.0132], ["Ga", 0.9861, 0.7791, 0.0079], ["Ga", 0.2635, 0.4728, 0.0014], ["Ga", 0.4655, 0.2592, 0.0049], ["Ga", 0.7855, 0.9838, 0.9977], ["Ga", 0.4706, 0.7821, 0.9964], ["Ga", 0.7654, 0.4815, 0.9949], ["O", 0.3813, 0.893, 0.4197], ["Si", 0.6004, 0.7625, 0.5652], ["Si", 0.834, 0.7345, 0.6145], ["O", 0.2106, 0.213, 0.8796], ["Hf", 0.2451, 0.7522, 0.7413], ["O", 0.0895, 0.4793, 0.5124], ["O", 0.0219, 0.3615, 0.8628], ["Si", 0.1403, 0.6721, 0.8261], ["O", 0.1103, 0.1096, 0.4292], ["O", 0.7103, 0.546, 0.7113], ["O", 0.6904, 0.9358, 0.8752], ["Hf", 0.3498, 0.081, 0.8664], ["O", 0.5449, 0.2194, 0.6379], ["Si", 0.3054, 0.4882, 0.8529], ["O", 0.7943, 0.2232, 0.4564], ["Si", 0.3059, 0.258, 0.5645], ["Si", 0.0707, 0.3777, 0.4804], ["O", 0.4081, 0.3673, 0.4257], ["O", 0.1029, 0.2087, 0.8096], ["Hf", 0.3698, 0.8731, 0.6209], ["O", 0.1265, 0.7869, 0.8539], ["O", 0.2263, 0.1535, 0.5426], ["Si", 0.5468, 0.685, 0.4809], ["O", 0.3372, 0.3298, 0.9774], ["O", 0.8927, 0.2428, 0.6165], ["Si", 0.515, 0.1704, 0.8093], ["Hf", 0.3257, 0.4987, 0.5882], ["O", 0.5285, 0.1356, 0.9775], ["O", 0.9801, 0.0157, 0.4774], ["Hf", 0.8348, 0.8539, 0.709], ["O", 0.3987, 0.7799, 0.7689], ["Si", 0.4259, 0.147, 0.6333], ["O", 0.5601, 0.3026, 0.8031], ["O", 0.3586, 0.7889, 0.6702], ["O", 0.4401, 0.4675, 0.842], ["O", 0.0306, 0.2467, 0.498], ["Si", 0.9794, 0.4996, 0.8671], ["Si", 0.5757, 0.0899, 0.4725], ["O", 0.1208, 0.3676, 0.945], ["O", 0.0843, 0.2324, 0.671], ["Si", 0.6733, 0.9799, 0.779], ["O", 0.0722, 0.7173, 0.5206], ["Si", 0.9772, 0.5094, 0.6031], ["O", 0.2176, 0.1822, 0.7312], ["O", 0.198, 0.5729, 0.9651], ["Si", 0.5311, 0.7589, 0.7831], ["Hf", 0.5473, 0.472, 0.7965], ["O", 0.635, 0.6468, 0.8909], ["O", 0.3296, 0.9125, 0.8799], ["O", 0.2302, 0.3876, 0.8301], ["Hf", 0.2169, 0.2217, 0.9427], ["Si", 0.1585, 0.0622, 0.5753], ["O", 0.8397, 0.5205, 0.8647], ["O", 0.6963, 0.0393, 0.493], ["O", 0.5323, 0.2149, 0.4875], ["O", 0.0833, 0.9965, 0.542], ["O", 0.477, 0.777, 0.589], ["O", 0.5095, 0.4766, 0.7419], ["O", 0.3638, 0.1119, 0.9257], ["Hf", 0.3842, 0.3061, 0.4771], ["O", 0.085, 0.5738, 0.5809], ["O", 0.9207, 0.8055, 0.585], ["O", 0.3636, 0.3475, 0.5337], ["Si", 0.1301, 0.5961, 0.5364], ["O", 0.5199, 0.5537, 0.4639], ["O", 0.5536, 0.6575, 0.816], ["O", 0.8635, 0.3775, 0.9735], ["O", 0.5024, 0.7075, 0.9522], ["Si", 0.7403, 0.9377, 0.5243], ["Si", 0.4555, 0.0383, 0.9543], ["O", 0.7064, 0.7145, 0.5927], ["O", 0.7163, 0.9485, 0.7359], ["O", 0.0083, 0.1682, 0.9437], ["O", 0.7864, 0.9945, 0.808], ["O", 0.7096, 0.803, 0.9396], ["Si", 0.0298, 0.2626, 0.629], ["O", 0.8482, 0.0134, 0.5426], ["Hf", 0.8678, 0.1577, 0.5018], ["O", 0.2724, 0.5937, 0.5425], ["O", 0.8453, 0.7126, 0.7424], ["O", 0.5908, 0.0955, 0.7786], ["O", 0.7248, 0.5481, 0.7887], ["O", 0.3195, 0.1903, 0.6614], ["O", 0.823, 0.785, 0.84], ["Si", 0.3796, 0.8919, 0.468], ["O", 0.3688, 0.1446, 0.8031], ["O", 0.4798, 0.9869, 0.4794], ["O", 0.267, 0.6163, 0.8371], ["O", 0.1971, 0.3548, 0.4592], ["O", 0.8026, 0.2512, 0.544], ["O", 0.9103, 0.9836, 0.8747], ["O", 0.305, 0.5954, 0.634], ["Si", 0.8081, 0.9261, 0.8486], ["O", 0.6161, 0.7151, 0.7475], ["O", 0.9728, 0.4268, 0.4501], ["O", 0.12, 0.9497, 0.9083], ["O", 0.1889, 0.1072, 0.982], ["Hf", 0.9678, 0.8547, 0.5333], ["O", 0.04, 0.5509, 0.9067], ["O", 0.6314, 0.8974, 0.5509], ["O", 0.1801, 0.9481, 0.751], ["O", 0.8842, 0.8672, 0.424], ["Si", 0.818, 0.3192, 0.5842], ["O", 0.2367, 0.3491, 0.5923], ["O", 0.8978, 0.6086, 0.6248], ["O", 0.2661, 0.4777, 0.8983], ["O", 0.1387, 0.7058, 0.7814], ["O", 0.454, 0.0085, 0.6385], ["Si", 0.6787, 0.9308, 0.9211], ["O", 0.3894, 0.1706, 0.5885], ["O", 0.9683, 0.9607, 0.7139], ["Si", 0.6334, 0.6777, 0.9364], ["Si", 0.1886, 0.9043, 0.8695], ["Hf", 0.7303, 0.6425, 0.845], ["Hf", 0.9677, 0.0069, 0.9283], ["O", 0.4999, 0.6069, 0.678], ["Si", 0.2001, 0.1609, 0.6856], ["Si", 0.3625, 0.6441, 0.6737], ["O", 0.6423, 0.7502, 0.4536], ["O", 0.4222, 0.7619, 0.4804], ["Si", 0.5749, 0.5081, 0.7009], ["O", 0.1286, 0.7989, 0.6995], ["O", 0.6956, 0.3579, 0.6034], ["Si", 0.7321, 0.6288, 0.7484], ["O", 0.5913, 0.8788, 0.7987], ["O", 0.3868, 0.9362, 0.9814], ["O", 0.5147, 0.1245, 0.8538], ["O", 0.2914, 0.6108, 0.7124], ["O", 0.5835, 0.68, 0.5269], ["O", 0.6966, 0.5777, 0.9609], ["O", 0.0358, 0.5782, 0.8326], ["Si", 0.5768, 0.3559, 0.6282], ["O", 0.5431, 0.9622, 0.9286], ["O", 0.0389, 0.4072, 0.6292], ["O", 0.3006, 0.1612, 0.4631], ["O", 0.9303, 0.8993, 0.9772], ["O", 0.8916, 0.4386, 0.5737], ["O", 0.1986, 0.0062, 0.8349], ["O", 0.8135, 0.8049, 0.655], ["O", 0.7709, 0.0199, 0.9438], ["O", 0.5938, 0.4015, 0.6718], ["Si", 0.1358, 0.2916, 0.8456], ["Hf", 0.2091, 0.1019, 0.7816], ["Si", 0.1553, 0.4979, 0.9283], ["O", 0.2389, 0.9644, 0.5961], ["Si", 0.1072, 0.9345, 0.7093], ["O", 0.6012, 0.0972, 0.4255], ["O", 0.8122, 0.8247, 0.5084], ["O", 0.4778, 0.4292, 0.6046], ["Hf", 0.1526, 0.0767, 0.4867], ["O", 0.1716, 0.021, 0.6785], ["O", 0.2503, 0.9289, 0.4826], ["O", 0.0946, 0.1582, 0.6022]]}, "definitions": "The barrier for holes is the channel's valence edge less the insulator's, and that for electrons is the insulator's conduction edge less the channel's. By our own rule, the glass's valence edge passes over one filled level for every 20 anions, which in oxides usually puts it 0.2 to 0.7 eV under the highest, and with nitrogen can put it further. Its conduction edge passes over up to as many empty levels that are spread over fewer than ten atoms.", "run_times": ["r²SCAN and HSE06 on the channel's crystal in our DFT code (8 atoms): 46 s on 16 vCPUs (Intel Xeon).", "melt, quench and vibrations of the glass with PET-MAD, 6 runs (111 atoms): 2,100 to 2,562 s each on 4 vCPUs (AMD EPYC).", "r²SCAN relaxation of the glass in our DFT code, 6 runs (111 atoms): 136 to 384 s each on 16 vCPUs (AMD EPYC, Intel Xeon).", "levels of the glass in our DFT code, once with HSE06 and twice with dielectric-dependent PBE0, 6 runs (111 atoms): 381 to 595 s each on 16 vCPUs (AMD EPYC, Intel Xeon).", "melt and quench of the insulator on the channel with PET-MAD, 10 runs (241 atoms): 856 to 1,447 s each on 16 vCPUs (AMD EPYC, Intel Xeon).", "r²SCAN relaxation of the stack in our DFT code, 10 runs (241 atoms): 224 to 733 s each on 16 vCPUs (AMD EPYC, Intel Xeon)."]}